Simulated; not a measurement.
{"formula": "RbPaSeS2", "space_group": "P4/mmm", "property": "Bader charges", "method": {"name": "r²SCAN+rVV10, with Bader's analysis of the density", "program": "our DFT code", "known_error": "In our tests on over 100 crystals, our DFT code's and VASP's mean charges of an element differed by 0.01 e in the median, and by about 0.3 e at most, in perchlorates, where our DFT code's match a calculation with all the electrons."}, "notes": ["A Bader charge is not an oxidation state: in a salt it's usually smaller, and in an alloy it also counts how the atoms share the space.", "Our own script averages the atoms' charges, and gives any maximum of the density on a bond between two like atoms of a non-metal or metalloid to those atoms.", "The values leave out spin–orbit coupling.", "The remaining notes are on the crystal's structure and ground state.", "Few compounds of Pa have been made, so a missing competing phase is likelier than usual.", "The gap in r²SCAN+rVV10 is typically 20 to 30% too narrow, by our tests.", "With spin–orbit coupling a gap in r²SCAN+rVV10 is usually too narrow, so it needn't be nearer the real one than the gap without."], "structure": {"cell": {"a": 5.226, "c": 5.499}, "sites": [["Rb", "1a", 0, 0, 0], ["Pa", "1d", 0.5, 0.5, 0.5], ["Se", "1c", 0.5, 0.5, 0], ["S", "2e", 0, 0.5, 0.5]], "relaxed_in": "r²SCAN+rVV10", "starting_structure": "a calculated one from the Alexandria database"}, "values": {"mean_charges_e": {"Rb": 0.85, "Pa": 2.29, "Se": -1.02, "S": -1.06}, "mean_basin_volumes_Å3": {"Rb": 28.9, "Pa": 18.9, "Se": 36.9, "S": 32.8}}, "ground_state": {"method": "r²SCAN+rVV10", "program": "our DFT code", "energy_above_hull_meV_per_atom": 5, "magnetic_order": "none"}, "run_times": {"this_property": ["Our DFT code, r²SCAN+rVV10 single point with Bader charges (5 atoms, 250 k-points): 10 s on 4 vCPUs (AMD EPYC)."]}}